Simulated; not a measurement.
{"formula": "MoCrGaC", "space_group": "P-6m2", "property": "Bader charges", "method": {"name": "r²SCAN, with Bader's analysis of the density", "program": "our DFT code", "known_error": "In our tests on over 100 crystals, our DFT code's and VASP's mean charges of an element differed by 0.01 e in the median, and by about 0.3 e at most, in perchlorates, where our DFT code's match a calculation with all the electrons."}, "notes": ["Sites are numbered by element in the order of the structure's list, and are given only where an element's atoms differ by 0.05 e or more.", "A Bader charge is not an oxidation state: in a salt it's usually smaller, and in an alloy it also counts how the atoms share the space.", "Our own script averages the atoms' charges, and gives any maximum of the density on a bond between two like atoms of a non-metal or metalloid to those atoms.", "Electrons between the atoms, as in an electride, count as an atom's unless the density has a maximum there.", "The remaining notes are on the crystal's structure and ground state.", "r²SCAN puts the magnetic metals Cr, Fe and Co too low in energy beside many of their compounds, so one that has been made can seem unstable, most of all where that element is among its competing phases.", "r²SCAN can give a metal moments that are too large, or that the real one lacks, and can choose the wrong order."], "caution": "The crystal's structure or ground state is in some doubt; see the notes after the results.", "structure": {"cell": {"a": 2.991, "c": 12.916}, "sites": [["Mo", "2g", 0, 0, 0.3347], ["Cr", "2h", "1/3", "2/3", 0.16], ["Ga", "1a", 0, 0, 0], ["Ga", "1d", "1/3", "2/3", 0.5], ["C", "2i", "2/3", "1/3", 0.2382]], "relaxed_in": "r²SCAN", "starting_structure": "a calculated one, made by putting other elements into a structure from the Materials Project or the Crystallography Open Database and relaxing it with the learned potential PET-OMat"}, "values": {"mean_charges_e": {"Mo": 0.83, "Cr": 1.01, "Ga": -0.33, "C": -1.51}, "charges_of_unlike_sites_e": {"Ga1": -0.43, "Ga2": -0.23}, "mean_basin_volumes_Å3": {"Mo": 13.7, "Cr": 9.8, "Ga": 16.8, "C": 9.7}}, "ground_state": {"method": "r²SCAN", "program": "our DFT code", "energy_above_hull_meV_per_atom": 10, "magnetic_order": "ferromagnetic", "kind_of_order_is_decided_in_this_method": false}, "notes_on_the_results": {"notes": ["The remaining notes are on the crystal's structure and ground state.", "The magnetic order is undecided, since the lowest states are too close to rank with confidence."]}, "run_times": {"this_property": ["Our DFT code, r²SCAN single point with Bader charges (8 atoms, 1,296 k-points, spin-polarised): 94 s on 4 vCPUs (AMD EPYC)."]}}